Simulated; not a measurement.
{"formula": "C13H10BrNO2", "space_group": "P-1", "property": "spin–orbit splittings at the band edges", "method": {"name": "r²SCAN with spin–orbit coupling", "program": "dft", "known_error": "In our tests on 11 semiconductors with no atom heavier than tellurium, r²SCAN's split-off energies were typically 5% under the measured ones (in Carrier and Wei, arXiv:cond-mat/0403409), while its gaps are usually too narrow, and its spin splittings have had only one test against measurement (Sakano et al., arXiv:1205.3005)."}, "notes": ["The bands, and so the gap, were made self-consistent with spin–orbit coupling, with no atom moved.", "The crystal has an inversion, which with time reversal keeps every level twofold, so no band's spins are split.", "Coordinates of k are in the reciprocal axes of the conventional cell.", "The remaining notes are on the crystal's structure and ground state.", "In a crystal of molecules, the gap in r²SCAN+rVV10 was typically 35 to 45% narrower than by G₀W₀ in our tests."], "values": {"r²SCAN_gap_without_the_coupling_eV": 2.3, "r²SCAN_gap_with_the_coupling_eV": 2.3, "valence_top_at": "zone-boundary point k = (0, 0.5, −0.5)", "conduction_bottom_at": "zone-boundary point k = (−0.5, 0.5, 0.5)", "valence_spin_splitting_meV": 0, "valence_spin_splitting_coefficient_α_eV_Å": 0, "conduction_spin_splitting_meV": 0, "conduction_spin_splitting_coefficient_α_eV_Å": 0}, "structure": {"cell": {"a": 3.767, "b": 11.147, "c": 13.233, "alpha": 90.78, "beta": 90.58, "gamma": 98.86}, "sites": [["C", "2i", 0.0168, 0.0137, 0.2119], ["C", "2i", 0.0422, 0.4724, 0.7901], ["C", "2i", 0.0587, 0.9212, 0.28], ["C", "2i", 0.0788, 0.2017, 0.7465], ["C", "2i", 0.1126, 0.4183, 0.698], ["C", "2i", 0.1064, 0.5977, 0.7992], ["C", "2i", 0.1586, 0.0111, 0.8795], ["C", "2i", 0.2377, 0.4921, 0.6172], ["C", "2i", 0.2392, 0.6724, 0.721], ["C", "2i", 0.246, 0.9544, 0.3755], ["C", "2i", 0.2603, 0.2245, 0.8399], ["C", "2i", 0.299, 0.1312, 0.9044], ["C", "2i", 0.3006, 0.6174, 0.6291], ["H", "2i", 0.0493, 0.7366, 0.3888], ["H", "2i", 0.0676, 0.5817, 0.1472], ["H", "2i", 0.127, 0.1061, 0.2329], ["H", "2i", 0.1874, 0.9384, 0.9307], ["H", "2i", 0.2844, 0.4497, 0.5454], ["H", "2i", 0.2924, 0.77, 0.7303], ["H", "2i", 0.3782, 0.3164, 0.8603], ["H", "2i", 0.4436, 0.1527, 0.9752], ["H", "2i", 0.504, 0.0849, 0.4549], ["H", "2i", 0.4026, 0.6741, 0.5666], ["O", "2i", 0.2826, 0.8798, 0.443], ["O", "2i", 0.3763, 0.0704, 0.3873], ["N", "2i", 0.043, 0.293, 0.6809], ["Br", "2i", 0.0085, 0.3309, 0.0763]], "relaxed_in": "r²SCAN+rVV10", "starting_structure": "a measured one from the Crystallography Open Database"}, "ground_state": {"method": "r²SCAN+rVV10", "program": "dft", "energy_above_hull_meV_per_atom": 234, "magnetic_order": "none"}, "notes_on_the_results": {"notes": ["Without the coupling, neither edge is a threefold level that lies clear of the other bands, so no split-off energy is given."]}, "run_times": {"this_property": ["r²SCAN single point, 2 runs (54 atoms): 15 s (20 k-points) and 26 s (80 k-points) on 16 vCPUs (Intel Xeon).", "r²SCAN single point with band energies, 2 runs (54 atoms, 20 k-points): 29 s (bands at 86 k-points) and 32 s (bands at 66 k-points) on 16 vCPUs (Intel Xeon).", "r²SCAN+SOC single point with band energies (54 atoms, 20 k-points, with a search for the band edges over many further k-points): 33 s on 16 vCPUs (Intel Xeon).", "Together these used 36 vCPU-minutes."]}}